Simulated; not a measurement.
{"formula": "Sc3O2S2", "space_group": "C2/m", "property": "plasma frequency and Fermi velocity", "method": {"name": "r²SCAN", "program": "The DFT code and BoltzTraP2 26.3.1", "known_error": "In our tests on 28 metals, its plasma frequencies missed the measured ones by 13% in the median and were mostly too high, most of all in the magnets Fe and FeSn, at 1.7 and 2.6 times the measured."}, "notes": ["BoltzTraP2 interpolated the bands from 1352 irreducible k-points. The sums over the Fermi surface are at 300 K, without spin–orbit coupling. The plasma frequency is Drude's, unscreened. All electrons are taken to have one mean free path λ, which isn't calculated. Correlations that make electrons heavier are left out."], "values": {"plasma_frequency_eV": 2.5, "rms_fermi_velocity_1e5_m_per_s": 3.11, "resistivity_times_mean_free_path_1e-16_ohm_m2": 26.5, "lowest_plasma_frequency_eV": 1.48, "highest_plasma_frequency_eV": 3.34, "resistivity_times_mean_free_path_along_best_axis_1e-16_ohm_m2": 16.5, "resistivity_times_mean_free_path_along_worst_axis_1e-16_ohm_m2": 56.3}, "structure": {"cell": {"a": 11.883, "b": 3.492, "c": 5.854, "beta": 113.66}, "sites": [["Sc", "2a", 0, 0, 0], ["Sc", "4i", 0.2366, 0, 0.7127], ["O", "4i", 0.1674, 0, 0.3267], ["S", "4i", 0.3977, 0, 0.1819]], "relaxed_in": "r²SCAN", "starting_structure": "a calculated one from the Alexandria database"}, "ground_state": {"method": "r²SCAN", "program": "dft", "energy_above_hull_meV_per_atom": 64, "magnetic_order": "none"}, "notes_on_the_results": {"notes": ["The plasma frequency is 3.34 eV along b, 2.33 at 7° from [10−1] and 1.48 at 28° from the normal to the ab plane, with a root mean square of 2.50. On their own k-mesh, these sums have 0.39 states per eV and atom at the Fermi level.", "The resistivity times λ is 16.5 × 10⁻¹⁶ Ω m² along b, 28.6 at 14° from [10−1] and 56.3 at 26° from [101], with a harmonic mean of 26.5."]}, "run_times": {"this_property": ["r²SCAN single point with band energies, 5 runs (7 atoms, 432 k-points): from 8 s (bands at 520 k-points) to 32 s (bands at 1,352 k-points) on 16 vCPUs (AMD EPYC), summing to 66 s.", "BoltzTraP2, band interpolation and Boltzmann transport, 3 runs (7 atoms, 2 bands): from 4 s (176 irreducible k-points) to 10 s (1,352 irreducible k-points) on 4 vCPUs (AMD EPYC), summing to 19 s.", "Together these used 19 vCPU-minutes."]}}